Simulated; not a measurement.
{"formula": "SrNb8O14", "space_group": "Pbam", "property": "surface energy and band edges", "of": {"face": "(1 0 0)", "termination": "3 O (out of 4 O), with O (out of 4 O) at 0.26 Å, 4 Nb at 1.29 Å, SrO6 at 2.42 Å, 4 Nb at 3.55 Å, 4 O at 4.61 Å and 4 O at 4.85 Å beneath it as cut"}, "method": {"name": "r²SCAN on a slab, with HSE06 for the band edges that are marked so", "program": "dft", "known_error": "In our tests on ten faces, ionisation energies were on average 0.4 eV off in HSE06 and 0.8 in r²SCAN, and up to 1.1 and 1.7 too low (MgO), and seven faces' affinities 0.3 and 0.4 eV off on average, and up to 0.9 and 1.2; the surface energy is untested."}, "notes": ["The band edges given are the crystal's own.", "The surface stress is rough: in our test on one face of a metal, it went from 0.8 to 1.9 N/m with the mesh and the thickness.", "The cut isn't flat, but goes round some atoms.", "The cut breaks 9.8 Nb–O (2.04 to 2.18 Å) and 9.8 Sr–O (2.69 to 2.80 Å) bonds per nm², for the two new faces together.", "The slab is bare and stoichiometric. A learned potential (PET-OMat) chose its cut and starting positions, from which r²SCAN relaxed it, with its middle held. A reconstruction may have been missed."], "caution": "Some of these results are doubtful; see the notes after them.", "values": {"surface_energy_J_per_m2": 1.41, "ionisation_energy_eV": 5.66, "electron_affinity_eV": 5.25, "ionisation_energy_hse06_eV": 6.25, "electron_affinity_hse06_eV": 5.32, "work_function_eV": 5.2, "gap_at_face_eV": 0.0, "tensile_surface_stress_averaged_over_directions_N_per_m": -2.3, "outer_atoms_move_out_from_slab_middle_A": {"O": -0.17}}, "structure": {"cell": {"a": 9.255, "b": 10.281, "c": 5.949}, "sites": [["Sr", "2a", 0, 0, 0], ["Nb", "4g", 0.1195, 0.335, 0], ["Nb", "4h", 0.117, 0.8371, 0.5], ["Nb", "8i", 0.1253, 0.5767, 0.2313], ["O", "2b", 0, 0, 0.5], ["O", "2d", 0, 0.5, 0.5], ["O", "4g", 0.2365, 0.1514, 0], ["O", "4h", 0.233, 0.6802, 0.5], ["O", "8i", 0.0057, 0.7537, 0.2466], ["O", "8i", 0.2393, 0.9136, 0.2468]], "relaxed_in": "r²SCAN", "starting_structure": "a measured one from the Crystallography Open Database", "slab": {"atoms": 138, "thickness_A": 27.8, "surface_cell": {"a": 5.95, "b": 10.28, "gamma": 90.0}}}, "ground_state": {"method": "r²SCAN", "program": "dft", "energy_above_hull_meV_per_atom": 0, "magnetic_order": "none"}, "notes_on_the_results": {"notes": ["Relaxing moves Nb atoms by up to 1.0 Å, so the values are of a face that has rearranged, and may no longer end as it was cut.", "The face has states of its own at the Fermi level. Moments or a larger reconstruction could open a gap and lower the energy.", "HSE06 was run on a mesh that is coarse for a slab with no gap, so its band edges are less sure.", "The remaining notes are on the crystal's structure and ground state.", "In r²SCAN, a gap as narrow as this crystal's is often half the real one, or less."]}, "run_times": {"this_property": ["The learned potential PET-OMat, first guess at the structure, which DFT may not use (46 atoms): 14 s on 4 vCPUs (AMD EPYC).", "The learned potential PET-OMat, screening and relaxations of candidate slabs, 4 runs: from 1.9 min (at most 128 atoms, 1 face) to 9.4 min (at most 200 atoms, 8 faces) on 16 vCPUs (AMD EPYC), summing to 20 min.", "r²SCAN relaxation in a fixed cell, 15 runs (cell with vacuum): from 48 s (46 atoms, 12 k-points, 9 steps) to 8.3 min (138 atoms, 21 k-points, 8 steps) on 16 vCPUs (AMD EPYC), summing to 57 min.", "r²SCAN single point, 26 runs: from 22 s (46 atoms, 12 k-points, cell with vacuum) to 12 min (92 atoms, 60 k-points, cell with vacuum) on 16 vCPUs, summing to 1.7 h.", "HSE06 single point with band energies (46 atoms, 45 k-points, bands at 2 k-points): 66 s on 32 vCPUs (AMD EPYC).", "HSE06 single point, 4 runs: from 3.6 min (46 atoms, 45 k-points) to 94 min (92 atoms, 8 k-points, cell with vacuum) on 32 vCPUs (AMD EPYC), summing to 3.9 h.", "HSE06 single point, 2 runs (46 atoms, 12 k-points, cell with vacuum): 31 to 32 min each on 16 vCPUs (AMD EPYC).", "r²SCAN single point with band energies, 3 runs: from 11 s (46 atoms, 45 k-points, bands at 1 k-point) to 4.9 min (92 atoms, 60 k-points, bands at 18 k-points, cell with vacuum) on 16 vCPUs (AMD EPYC), summing to 5.3 min.", "Together these used 190 vCPU-hours.", "These runs were for 5 cuts of its faces together."]}}